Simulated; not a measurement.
{"step": "Me-amd* → CH3CNCH3* + CH3N*", "abbreviations": {"Me-amd": "N,N'-dimethylacetamidinate, C4H9N2"}, "face": "Al₃Sc(111)", "about": "Part of a network of reactions for the thermal atomic layer deposition of Al3Sc on itself. The slab was cut from the crystal at rev-vdW-DF2's lattice (a = 4.094 Å), and is 7.3 Å thick, with its lowest 50% of atoms held and Al and Sc outermost. In rev-vdW-DF2 it had the lowest surface energy of 9 endings of 5 low-index faces that aren't polar, each in its smallest cell, at chemical potentials midway between those of the film's equilibria with its two neighbouring solids. In rev-vdW-DF2's tests of this slab with Cl, CO and an adatom, a finer k-mesh than the energies' moved an energy of adsorption by up to 0.03 eV (2.3%), a wider cell (where the site was the same) by 0.04 eV (2.8%), and more held layers by 0.11 eV (7.6%), where the percentages are of those energies' mean size.", "method": "Plane-wave PAW DFT in our DFT code. rev-vdW-DF2 made the structures and vibrations, from starts that learned potentials proposed, and r²SCAN+rVV10, optB88-vdW and RPBE are single points on those structures. optB88-vdW is close kin to rev-vdW-DF2, so their agreement shows little, and RPBE has no dispersion, so it binds large fragments too weakly. A star marks what is adsorbed. Each fragment is alone in its cell on a clean face, where a film that grows is crowded and rough. Energies are electronic, with no zero-point energy unless they say so. The slab is Al48Sc16, with its lowest 32 atoms held, in a cell of 1.16 nm² by 25 Å, with a dipole correction. Its k-mesh is 2×2 shifted for structures and 3×3 shifted for energies, which are extrapolated from a Gaussian smearing of 0.2 eV. Each energy had a search for lower electronic states. rev-vdW-DF2's also tested for a magnet, and the other methods have spin only where it found one. Wavenumbers are with the slab held still, so by the reduced mass the stretch of a bond to one of its atoms is too low, by up to about half where that atom is much the lighter. Reactants and products are each at their lowest found, and apart, from runs that aren't among those timed here. Atoms count as bonded within 1.22 times the sum of their covalent radii plus 0.1 Å, and hollows of different stacking aren't told apart.", "search": "The learned potential PET-MAD began 18 scans and 40 guesses with the bonds half made, and refined the lowest, which it also tried at 24 other places. Another learned potential climbed from 32 copies of the lowest tops. DFT tried 4 of the lowest paths, and a lower one may exist. Moves between sites and conformers are taken to be faster than the step. One calculator jumped between all these structures, which is the likely cause of any warning on its trajectory's energy.", "known_errors": ["Against 15 barriers of small molecules on Ru, Rh, Ir and NiAl, derived from measurements (three are those of functionals that match molecular beams, one of them RPBE), the mean absolute error was 0.41 eV (46% of the mean size) in rev-vdW-DF2, 0.50 (55%) in r²SCAN+rVV10, 0.35 (39%) in optB88-vdW and 0.16 (18%) in RPBE. On average rev-vdW-DF2 put the 7 from the gas 0.56 eV (77%) too low, the 5 splittings on the surface 0.29 eV (31%) too low and the 3 recombinations 0.28 eV (22%) too high. In rev-vdW-DF2, 29 differences between them of over 0.2 eV (0.87 on average) were 58% off, and 86% had the right sign. So rev-vdW-DF2 missed our pass mark (0.2 eV and 25%, with differences under 50% off and 85% right in sign). RPBE met it. Trends between faces are barely tested. No measured case had a halogen, a precursor or a large ligand, or was on Mo or a silicide.", "A random 162 steps were searched again on PET-MAD alone, about three times as hard and from another seed. In rev-vdW-DF2 its top was over 0.1 eV lower (about 14% of a typical barrier) in 24, and that much higher in 11. Only 10 of the lower ones were converged saddles that lead to the products, and those were at most 0.5 eV lower.", "As a test of the program alone, VASP made r²SCAN+rVV10 single points on the same structures for 1099 steps of smaller fragments without spin. Its barriers differed from our DFT code's by a mean 0.004 eV (0.6% of their mean size), and by at most 0.03."], "outcome": "The top is a saddle that was converged on DFT's forces, with a negative curvature along its mode. DFT relaxations from its two sides gave the structures before and after it. Those could stop at 0.05 eV/Å, so either may be a shelf and no true minimum.", "top_above_the_reactants_eV": {"rev-vdW-DF2": 0.32, "r²SCAN+rVV10": 0.29, "optB88-vdW": 0.33, "RPBE": 0.35, "range": "0.06 eV, 19% of their mean size (0.04 eV without RPBE)"}, "reaction_energy_eV": {"rev-vdW-DF2": -0.94, "r²SCAN+rVV10": -1.03, "optB88-vdW": -0.98, "RPBE": -1.03, "range": "0.09 eV, 9% of their mean size (0.09 eV without RPBE)", "signs": "agree"}, "rates": {"about": "By transition-state theory, at kT/h over the highest in free energy of the top and the two sides, with no tunnelling, diffusion or count of equivalent paths. Where two fragments meet, a constant is per site, and is to be multiplied by both coverages. The adsorbate's atoms vibrate harmonically on a rigid slab, with imaginary modes and those under 50 cm⁻¹ raised to that, which understates the entropy of what is loosely bound.", "°C": [200, 300, 400], "forward": {"rev-vdW-DF2_zero_point_change_to_the_top_eV": -0.04, "rev-vdW-DF2_prefactor_over_the_top_at_300_°C_per_s": "3.5e+12", "log10_rate_constant_per_s": {"rev-vdW-DF2": [9.5, 10.0, 10.4], "r²SCAN+rVV10": [9.8, 10.3, 10.7], "optB88-vdW": [9.4, 9.9, 10.4], "RPBE": [9.2, 9.8, 10.2], "range": [0.6, 0.5, 0.5], "range_without_RPBE": [0.4, 0.4, 0.3]}}, "backward": {"rev-vdW-DF2_zero_point_change_to_the_top_eV": 0.01, "rev-vdW-DF2_prefactor_over_the_top_at_300_°C_per_s": "2.8e+12", "log10_rate_constant_per_s": {"rev-vdW-DF2": [-1.1, 1.3, 2.9], "r²SCAN+rVV10": [-1.6, 0.8, 2.5], "optB88-vdW": [-1.6, 0.8, 2.6], "RPBE": [-2.4, 0.2, 2.0], "range": [1.3, 1.1, 0.9], "range_without_RPBE": [0.5, 0.5, 0.4]}}}, "in_rev-vdW-DF2": {"apart": {"Me-amd*": "N to 1 Al and 1 Sc (×2); C to 1 Al and 1 Sc", "CH3CNCH3*": "C to 1 Al and 1 Sc; N to 1 Al and 1 Sc", "CH3N*": "C to 1 Sc; H to 1 Sc; N to 2 Al and 1 Sc"}, "along_the_path": {"before": {"eV_against_the_top_on_the_structures_mesh": -0.03, "parting_N5–C6_Å": 1.61, "bonded": "C to 1 Sc; N to 2 Al and 1 Sc; C to 1 Al and 1 Sc; N to 1 Al and 1 Sc"}, "top": {"eV_against_the_top_on_the_structures_mesh": 0.0, "parting_N5–C6_Å": 1.8, "bonded": "C to 1 Sc; H to 1 Sc; N to 2 Al and 1 Sc; C to 1 Al and 1 Sc; N to 1 Al and 1 Sc"}, "after": {"eV_against_the_top_on_the_structures_mesh": -0.81, "parting_N5–C6_Å": 2.91, "bonded": "C to 1 Sc; H to 1 Sc; N to 2 Al and 1 Sc; C to 1 Al and 1 Sc; N to 1 Al and 1 Sc"}}, "at_the_top": {"bonds_to_the_slab_Å": {"C1–Sc(s)": [2.68], "H2–Sc(s)": [2.23], "N5–Al(s)": [2.0, 2.13], "N5–Sc(s)": [2.36], "C6–Al(s)": [2.03], "C6–Sc(s)": [2.55], "N11–Al(s)": [1.96], "N11–Sc(s)": [2.32]}, "own_bonds_Å": {"C1–N5": 1.47, "N5–C6": 1.8, "C6–C7": 1.51, "C6–N11": 1.4, "N11–C12": 1.47}, "bader_charge_e": -2.33, "bader_charges_e": {"C1": 0.27, "N5": -1.46, "C6": -0.08, "C7": 0.01, "N11": -1.4, "C12": 0.3}, "work_function_eV": {"clean": 4.43, "with_it": 3.63}, "d_band_centre_of_the_bonded_atoms_when_clean_eV": 1.95, "largest_move_of_a_slab_atom_Å": 0.37, "wavenumbers_cm-1": "214i 107 118 148 162 189 197 265 274 275 330 350 364 368 450 523 641 856 968 990 1010 1063 1071 1087 1113 1147 1218 1348 1370 1392 1402 1420 1432 1437 1448 1495 2657 2899 2911 2917 2965 2970 2998 3001 3016", "structure_Å": "C1 0.00 0.00 2.34; H2 0.48 0.97 2.04; H3 -0.90 0.26 2.90; H4 0.74 -0.44 3.03; N5 -0.26 -0.87 1.19; C6 -1.52 -2.11 1.50; C7 -2.30 -1.68 2.72; H8 -1.70 -1.69 3.65; H9 -3.14 -2.37 2.86; H10 -2.74 -0.68 2.59; N11 -1.09 -3.44 1.49; C12 -0.74 -4.10 2.76; H13 -1.59 -4.12 3.46; H14 -0.46 -5.14 2.55; H15 0.11 -3.60 3.25; Sc(s) -0.18 1.11 -0.09; Al(s) -1.81 -1.12 -0.25; Al(s) 1.28 -1.43 0.04; Sc(s) -2.87 -3.69 0.02; Al(s) -0.01 -3.92 -0.08"}}, "run_times": ["a search for a fragment's poses with the learned potential PET-MAD (79 atoms): 787 s on 16 vCPUs (AMD EPYC).", "a search for a step's saddles with the learned potential PET-MAD (79 atoms): 478 s on 16 vCPUs (AMD EPYC).", "rev-vdW-DF2 search for a saddle and its ends in our DFT code, with the learned potential PET-MAD choosing the steps, 2 runs (79 atoms): 272 to 613 s each on 16 vCPUs (AMD EPYC).", "rev-vdW-DF2 relaxation of a slab in our DFT code (64 atoms): 17 s on 16 vCPUs (AMD EPYC).", "rev-vdW-DF2 single point on a slab in our DFT code, with a search for lower electronic states, 3 runs (64 to 79 atoms): 14 to 212 s each on 16 vCPUs (AMD EPYC).", "r²SCAN+rVV10 single point on a slab in our DFT code, with a search for lower electronic states, 2 runs (64 to 79 atoms): 59 to 102 s each on 16 vCPUs (AMD EPYC).", "optB88-vdW single point on a slab in our DFT code, with a search for lower electronic states, 2 runs (64 to 79 atoms): 23 to 37 s each on 16 vCPUs (AMD EPYC).", "RPBE single point on a slab in our DFT code, with a search for lower electronic states, 2 runs (64 to 79 atoms): 12 to 33 s each on 16 vCPUs (AMD EPYC).", "searches for saddles and their ends with a learned potential, and not DFT (79 atoms): 22 s on one shared H100.", "rev-vdW-DF2 force constants of an adsorbate by finite differences in our DFT code, 3 runs (79 atoms): 329 to 487 s each on 16 vCPUs (AMD EPYC)."]}